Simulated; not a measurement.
{"formula": "Pd3AuAl2", "space_group": "P2_1/m", "property": "Mössbauer parameters", "of": {"nucleus": "197Au"}, "method": {"name": "r²SCAN", "program": "dft", "known_error": "Those of linear gold(I) were 11 to 38% too small, and those of square-planar gold(III) up to 1.9 mm/s off, most of all where the measured one is near zero."}, "notes": ["Spin–orbit coupling is left out, which can move the gradients at and beside Au. In our tests it moved some heavy elements' by next to nothing, and Bi's in Bi₂Se₃ by over half."], "structure": {"cell": {"a": 5.473, "b": 4.11, "c": 7.895, "beta": 90.6}, "sites": [["Pd", "2e", 0.0465, 0.25, 0.2058], ["Pd", "2e", 0.1695, 0.25, 0.5641], ["Pd", "2e", 0.661, 0.25, 0.9361], ["Au", "2e", 0.5476, 0.25, 0.2925], ["Al", "2e", 0.1882, 0.25, 0.8947], ["Al", "2e", 0.7218, 0.25, 0.6156]], "relaxed_in": "r²SCAN", "starting_structure": "a guess, made by putting other elements into another crystal's structure, and relaxing or resizing it with learned potentials"}, "values": {"sites": {"Au": {"isomer_shift_mm_per_s": null, "quadrupole_splitting_mm_per_s": -1.38, "Vzz_1e21_V_per_m2": -12.8, "asymmetry": 0.32, "Vzz_axis": "towards a neighbouring Pd"}}}, "ground_state": {"method": "r²SCAN", "program": "dft", "energy_above_hull_meV_per_atom": 0, "magnetic_order": "none"}, "notes_on_the_results": {"notes": ["The parameters are for atoms at rest. Velocities are for the γ ray of 77.3 keV. The splitting has the sign of eQVzz, for the ground level's tabulated quadrupole moment Q of +547 mb (Stone, IAEA, INDC(NDS)-0833, 2021).", "At Au the isomer shift comes out as +1.44 mm/s.", "By Löwdin's projections in the DFT code, Au's d orbitals hold 9.62 electrons, and dxy + dx²−y² − (dxz + dyz)/2 − dz² is −0.01, with z along the axis of Vzz. These counts move charge from anions to cations, so they compare only between sites with like neighbours, and to about 0.03 electron. A positive imbalance makes Vzz more positive, but uneven p orbitals, which aren't counted, often outweigh it.", "The isomer shift is against a source in Pt, from the density at the nucleus by a straight line that is fitted to the measured shifts of 12 sites. It misses those by nearly a fifth of their range, so the shift isn't given as a value."]}, "run_times": {"this_property": ["r²SCAN single point with electric field gradients (12 atoms, 1,040 k-points): 1.8 min on 4 vCPUs (Intel Xeon).", "r²SCAN single point with electric field gradients on a coarser k-mesh as a check (12 atoms, 504 k-points): 38 s on 4 vCPUs (Intel Xeon).", "r²SCAN single point (12 atoms, 504 k-points): 17 s on 16 vCPUs (AMD EPYC).", "Together these used 14 vCPU-minutes."]}}